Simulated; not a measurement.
{"material": "amorphous Si₅₆H₃₅O₉ at 1.844 g/cm³", "family": "covalent amorphous films", "design": {"base": "Si", "second": "H", "second_percent": 35, "third": "O", "third_percent": 9, "fourth": null, "fourth_percent": 0, "packing": 85}, "nominal_atomic_percent": {"H": 35.0, "O": 9.0, "Si": 56.0}, "method": "One cell of this glass, which learned potentials quenched from the melt and DFT then relaxed. One cell's values scatter about the glass's. Springs hindered gas molecules from forming while it was hot, and O from bonding to C or H. The density is an input. So fast a quench leaves far more dangling bonds than a real film has, and the composition may really crystallise or unmix. VASP then calculated the cells in r²SCAN+rVV10 at one k-point, without spin. A cell counts as relaxed if no force is over 0.15 eV/Å. A learned potential proposes how the ions follow a strain or a field, and directions in which it slides are pinned. That can leave one cell's modulus a fifth too high. The moduli are Voigt's averages, an upper bound. Neighbours are counted within 0.4 Å of the sum of their covalent radii but not across four-membered rings, and their means are over the atoms other than hydrogen. The mean bond length averages each kind of bond's median, and leaves out bonds to hydrogen. The formation energy is from the elements' crystals and molecules, whose runs had their own cutoff and k-meshes, with no correction. The electrons' responses are plain r²SCAN's. The spectrum is of independent electrons on a finer mesh, with the empty bands raised by HSE06's shift. The index is at 633 nm, from ε∞ in a finite field, with that spectrum's dispersion. A defect's absorption can pull a cell's index below √ε∞.", "check_against_measurements": {"summary": "Against measurements on deposited films, at their measured densities, this method's mean error, and its root-mean-square error in a change, were: Young's modulus 15% high and 31% (9 cases, and 4 with no value); index 31% high and 76% (10 cases, and 7 with no value); dielectric constant κ 4% low and 23% (13 cases, and 1 with no value). Over amorphous materials of all sorts, they were 1% high and 2% for 50 bond lengths, and 1% high and 13% for 53 coordination numbers. The index did no better than predicting no change. No formation energy or thermal conductivity was compared.", "properties": {"Young's modulus": {"bar": "missed, with an error in a change of 31%, against a bar of 22% and 143% for predicting no change", "least_change_taken_as_resolved": "37%"}, "dielectric constant κ": {"bar": "missed, with an error in a change of 23%, against a bar of 15% and 40% for predicting no change", "least_change_taken_as_resolved": "27%"}, "mean bond length": {"bar": "missed, with an error in a change of 2.7% among films, against a bar of 2% and 22% for predicting no change", "least_change_taken_as_resolved": "4%"}, "mean coordination number": {"bar": "missed, with an error in a change of 13% (15% among films), against a bar of 10% and 69% for predicting no change", "least_change_taken_as_resolved": "17%"}}, "failed": {"refractive index": "an error in a change of 76%, against a bar of 3.5% and 18% for predicting no change"}}, "atoms_in_the_cell": {"H": 46, "O": 11, "Si": 73}, "density_g_per_cm3": 1.844, "youngs_modulus_gpa": 54.676, "mean_coordination": 3.738, "mean_bond_length_angstrom": 2.244, "formation_energy_ev_per_atom": -0.175, "pressure_gpa": -0.095, "bulk_modulus_gpa": 33.156, "shear_modulus_gpa": 22.314, "failures": [], "structure_from_the_learned_potential": {"cubic_cell_side_angstrom": 12.696, "positions_angstrom": {"H": [[3.306, 7.846, 10.23], [8.565, 10.811, 8.849], [0.997, 4.432, 7.974], [1.586, 2.648, 12.272], [12.236, 3.03, 9.19], [11.626, 3.991, 7.151], [0.0, 1.634, 1.851], [4.761, 0.977, 1.887], [4.922, 12.591, 4.56], [8.277, 3.927, 9.07], [0.084, 4.033, 1.769], [9.928, 12.4, 9.884], [4.465, 3.731, 9.451], [6.071, 7.623, 4.021], [4.322, 0.317, 6.869], [1.791, 9.037, 8.34], [6.705, 12.259, 9.14], [1.689, 6.952, 11.735], [8.002, 11.709, 11.068], [9.028, 2.014, 0.451], [5.727, 10.455, 7.147], [6.44, 5.523, 1.368], [8.363, 11.081, 4.953], [6.863, 1.19, 0.483], [0.745, 11.536, 8.728], [7.825, 7.561, 5.974], [11.608, 0.829, 0.024], [11.618, 5.382, 8.597], [3.324, 5.691, 9.86], [6.971, 3.497, 3.197], [3.262, 1.192, 11.338], [6.596, 0.967, 5.773], [8.332, 1.785, 10.158], [9.682, 3.797, 12.102], [3.581, 10.505, 7.703], [8.838, 9.615, 6.669], [6.568, 12.483, 2.198], [11.219, 8.793, 11.74], [12.217, 6.839, 12.168], [5.005, 8.686, 5.718], [1.23, 2.428, 7.769], [11.505, 2.292, 11.333], [0.891, 0.871, 9.459], [0.569, 7.097, 8.453], [11.301, 4.604, 10.715], [2.537, 5.784, 6.913]], "O": [[2.431, 11.268, 10.614], [5.316, 3.97, 7.088], [6.516, 5.475, 5.311], [8.877, 7.566, 8.273], [6.379, 8.201, 8.944], [6.983, 5.826, 7.853], [4.606, 10.059, 9.797], [7.73, 6.303, 10.263], [4.702, 6.613, 6.948], [4.298, 0.018, 9.414], [4.721, 11.703, 11.848]], "Si": [[10.77, 11.393, 10.58], [2.536, 8.14, 11.459], [7.979, 1.387, 5.398], [12.074, 9.161, 5.544], [5.857, 5.475, 6.77], [3.194, 3.32, 3.209], [10.687, 12.125, 3.167], [1.334, 10.112, 11.118], [10.287, 8.237, 8.798], [11.668, 1.598, 2.925], [6.072, 11.077, 2.114], [1.265, 10.585, 5.568], [9.093, 2.707, 9.274], [11.193, 3.214, 10.22], [2.183, 4.338, 7.1], [4.398, 5.357, 3.2], [2.682, 10.586, 3.664], [8.823, 6.512, 3.276], [4.471, 5.004, 10.5], [6.697, 4.501, 0.319], [4.086, 3.264, 7.934], [0.61, 5.414, 1.99], [4.904, 11.164, 4.137], [4.289, 10.99, 0.608], [10.134, 3.471, 2.717], [9.099, 4.291, 0.675], [1.391, 0.981, 8.069], [6.065, 9.348, 10.116], [11.269, 12.079, 0.004], [3.315, 1.332, 1.879], [11.909, 6.695, 7.991], [10.349, 5.113, 4.501], [12.531, 10.534, 9.348], [1.624, 3.6, 4.92], [0.161, 8.946, 1.858], [3.961, 8.666, 0.546], [11.913, 6.973, 0.921], [2.365, 11.871, 1.744], [9.318, 12.232, 5.001], [0.523, 10.865, 0.531], [9.98, 9.174, 10.995], [10.891, 3.292, 6.073], [8.078, 2.494, 3.329], [7.487, 7.008, 8.82], [0.237, 0.027, 6.26], [9.112, 8.838, 3.534], [7.484, 11.179, 9.787], [11.289, 9.811, 3.474], [3.763, 7.731, 6.19], [6.438, 5.986, 11.251], [8.054, 8.975, 5.588], [8.106, 1.186, 1.296], [3.731, 0.873, 8.113], [5.968, 9.95, 5.774], [4.013, 11.455, 10.399], [11.915, 6.733, 5.575], [8.122, 9.958, 1.723], [6.522, 6.197, 3.823], [11.095, 10.017, 7.55], [4.306, 4.003, 12.563], [9.54, 6.563, 1.033], [0.92, 5.741, 4.31], [8.371, 8.396, 12.692], [2.973, 2.13, 12.443], [9.348, 11.902, 1.327], [2.511, 8.537, 2.545], [9.497, 1.74, 7.176], [12.604, 2.031, 4.991], [6.055, 8.108, 12.136], [10.678, 12.291, 6.895], [2.587, 9.543, 7.198], [2.93, 5.025, 1.475], [2.95, 6.896, 4.177]]}}, "structure_relaxed_by_dft": {"cubic_cell_side_angstrom": 12.696, "positions_angstrom": {"H": [[3.339, 7.804, 10.249], [8.552, 10.805, 8.864], [1.024, 4.4, 8.012], [1.625, 2.692, 12.343], [12.257, 3.036, 9.171], [11.685, 3.986, 7.116], [0.075, 1.565, 1.854], [4.77, 0.955, 1.964], [4.921, 12.612, 4.538], [8.314, 3.972, 9.067], [0.033, 4.019, 1.744], [9.95, 12.424, 9.877], [4.466, 3.574, 9.411], [6.09, 7.676, 3.932], [4.23, 0.097, 6.854], [1.811, 9.065, 8.387], [6.687, 12.259, 9.084], [1.713, 6.989, 11.826], [7.951, 11.779, 11.068], [8.989, 1.943, 0.345], [5.831, 10.581, 7.168], [6.48, 5.48, 1.454], [8.384, 11.05, 4.875], [6.811, 1.066, 0.467], [0.758, 11.542, 8.716], [7.834, 7.556, 6.013], [11.588, 0.849, 0.062], [11.543, 5.383, 8.57], [3.392, 5.615, 9.781], [6.986, 3.483, 3.14], [3.201, 1.18, 11.363], [6.604, 0.959, 5.76], [8.325, 1.829, 10.168], [9.632, 3.766, 12.019], [3.676, 10.441, 7.699], [8.872, 9.62, 6.695], [6.633, 12.503, 2.332], [11.224, 8.817, 11.779], [12.205, 6.847, 12.134], [5.028, 8.729, 5.751], [1.124, 2.434, 7.784], [11.511, 2.256, 11.309], [0.865, 0.853, 9.484], [0.579, 7.05, 8.571], [11.321, 4.595, 10.733], [2.537, 5.715, 6.847]], "O": [[2.427, 11.308, 10.641], [5.305, 3.983, 7.068], [6.527, 5.532, 5.324], [8.872, 7.552, 8.317], [6.374, 8.24, 8.968], [6.946, 5.863, 7.874], [4.589, 10.092, 9.838], [7.686, 6.346, 10.317], [4.677, 6.63, 6.931], [4.274, 0.046, 9.392], [4.715, 11.772, 11.858]], "Si": [[10.783, 11.415, 10.576], [2.557, 8.156, 11.458], [7.983, 1.374, 5.369], [12.11, 9.192, 5.565], [5.838, 5.488, 6.776], [3.153, 3.334, 3.232], [10.701, 12.112, 3.164], [1.343, 10.133, 11.114], [10.282, 8.244, 8.805], [11.685, 1.566, 2.873], [6.101, 11.116, 2.144], [1.291, 10.61, 5.607], [9.104, 2.733, 9.275], [11.218, 3.209, 10.212], [2.172, 4.275, 7.082], [4.398, 5.347, 3.191], [2.682, 10.592, 3.695], [8.84, 6.491, 3.258], [4.543, 4.946, 10.45], [6.673, 4.505, 0.331], [4.076, 3.183, 7.848], [0.567, 5.4, 1.973], [4.906, 11.17, 4.155], [4.312, 11.07, 0.628], [10.141, 3.425, 2.632], [9.092, 4.273, 0.609], [1.362, 1.003, 8.093], [6.045, 9.373, 10.14], [11.271, 12.095, 0.003], [3.329, 1.349, 1.925], [11.929, 6.706, 8.028], [10.437, 5.087, 4.42], [12.536, 10.546, 9.334], [1.552, 3.61, 4.915], [0.173, 8.922, 1.85], [3.972, 8.744, 0.552], [11.89, 6.962, 0.89], [2.365, 11.897, 1.774], [9.318, 12.213, 4.992], [0.529, 10.875, 0.54], [10.0, 9.2, 11.0], [10.903, 3.314, 6.046], [8.072, 2.46, 3.27], [7.463, 7.019, 8.858], [0.236, 0.036, 6.267], [9.133, 8.821, 3.553], [7.464, 11.206, 9.789], [11.315, 9.805, 3.482], [3.712, 7.706, 6.161], [6.38, 6.014, 11.302], [8.082, 8.966, 5.616], [8.084, 1.148, 1.235], [3.714, 0.833, 8.039], [6.002, 9.986, 5.815], [4.005, 11.51, 10.408], [11.919, 6.787, 5.617], [8.125, 9.948, 1.754], [6.513, 6.226, 3.823], [11.081, 10.021, 7.547], [4.327, 4.039, 12.538], [9.513, 6.556, 0.995], [0.831, 5.741, 4.291], [8.367, 8.417, 12.677], [3.01, 2.145, 12.47], [9.353, 11.883, 1.327], [2.525, 8.541, 2.56], [9.498, 1.772, 7.162], [12.57, 2.011, 4.969], [6.051, 8.142, 12.17], [10.668, 12.303, 6.895], [2.617, 9.526, 7.226], [2.884, 5.003, 1.484], [2.917, 6.86, 4.158]]}}, "run_times": ["melt and quenches on learned NEPs in LAMMPS, and an anneal on PET-MAD-S 1.6, 6 runs (130 to 132 atoms): 7,752 to 8,221 s each on 4 vCPUs (AMD EPYC).", "r²SCAN+rVV10 relaxation in VASP, 6 runs (130 to 132 atoms): 588 to 2,159 s each on 16 vCPUs (AMD EPYC, Intel Xeon).", "r²SCAN response to a field in VASP, 4 runs (131 to 132 atoms): 1,903 to 2,511 s each on 16 vCPUs (AMD EPYC, Intel Xeon).", "r²SCAN+rVV10 force constants in VASP, 4 runs (131 to 132 atoms): 1,107 to 1,960 s each on 16 vCPUs (AMD EPYC, Intel Xeon).", "r²SCAN+rVV10 elastic constants in VASP, 6 runs (130 to 132 atoms): 1,657 to 2,328 s each on 16 vCPUs (AMD EPYC, Intel Xeon).", "HSE06 levels in VASP, 4 runs (131 to 132 atoms): 111 to 185 s each on 16 vCPUs (AMD EPYC, Intel Xeon).", "r²SCAN optical spectrum in VASP, 4 runs (131 to 132 atoms): 762 to 970 s each on 16 vCPUs (AMD EPYC, Intel Xeon).", "r²SCAN response to a field in VASP (again, by damped steps, as the Born charges had missed their sum rule), 2 runs (131 to 132 atoms): 11,233 to 11,572 s each on 16 vCPUs (AMD EPYC)."]}